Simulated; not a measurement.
{"formula": "NH4Cl·NH3", "space_group": "Pca2_1", "property": "refractive index and optical absorption", "method": {"name": "r²SCAN+rVV10 by independent particles, moved to HSE06's gap, without excitons, local fields, phonons or spin–orbit coupling", "program": "dft", "known_error": "In our tests on three crystals of molecules or rare-gas atoms the refractive index was 6 to 9% too high, partly because their relaxed cells are denser than the measured ones."}, "notes": ["The onsets rest on HSE06's gap, which is too narrow in such crystals, and leave out excitons, which lower a real edge and so take back much of that error, or reverse it. In our two tests, that gap lay 0.3 and 0.4 eV above the measured edge of absorption.", "The remaining notes are on the crystal's structure and ground state.", "In a crystal of molecules, the gap in r²SCAN+rVV10 was typically 35 to 45% narrower than by G₀W₀ in our tests."], "caution": "The crystal's structure or ground state is in some doubt; see the notes after the results.", "structure": {"cell": {"a": 9.318, "b": 6.128, "c": 8.767}, "sites": [["N", "4a", 0.1779, 0.0484, 0], ["N", "4a", 0.1815, 0.4189, 0.4028], ["H", "4a", 0.0887, 0.0934, 0.0594], ["H", "4a", 0.0926, 0.3812, 0.3379], ["H", "4a", 0.1451, 0.9534, 0.9112], ["H", "4a", 0.1497, 0.5087, 0.4963], ["H", "4a", 0.2381, 0.9515, 0.0694], ["H", "4a", 0.2511, 0.5112, 0.338], ["H", "4a", 0.2349, 0.2713, 0.4403], ["Cl", "4a", 0.0962, 0.7014, 0.7001]], "relaxed_in": "r²SCAN+rVV10", "starting_structure": "a calculated one from the Open Quantum Materials Database"}, "values": {"refractive_index_at_long_wavelengths": 1.43, "electronic_permittivity": 2.05, "refractive_index_at_589_nm": 1.44, "refractive_index_at_589_nm_by_polarisation": {"along a": 1.44, "along b": 1.45, "along c": 1.45}, "birefringence_at_long_wavelengths": 0.003, "birefringence_at_589_nm": 0.003, "abbe_number": 52, "onset_of_direct_absorption_at_1_per_μm_eV": 6.58, "onset_above_band_gap_eV": 0.35, "onset_of_direct_absorption_at_10_per_μm_eV": 7.02, "direct_absorption_at_589_nm_per_μm": 0, "efficiency_of_an_ideal_solar_cell_0.5_μm_thick_by_direct_absorption_percent": 0.0}, "ground_state": {"method": "r²SCAN+rVV10", "program": "dft", "energy_above_hull_meV_per_atom": 10, "magnetic_order": "none"}, "notes_on_the_results": {"notes": ["Every transition is moved up by 1.01 eV, which makes the least direct gap 6.26 eV, as in HSE06. That is also its band gap, to within 0.02 eV.", "The transition across r²SCAN+rVV10's least direct gap, at Γ, is forbidden or nearly so: its Kane energy 2|p|²/m is under 0.01 eV. The first transition at that point whose mean Kane energy is 1 eV or more lies 0.31 eV higher.", "Direct absorption that is under 1 per μm, but can still matter in a thick piece, begins at the least direct gap of 6.26 eV.", "Some polarisation reaches 1 per μm at 6.53 eV, and at 6.66 eV all of them do, a spread of 0.13 eV. By axis, it is first reached at 6.66 eV along a, 6.53 eV along b and 6.66 eV along c.", "Up to 13 eV, the mean ε₂, smoothed by 0.1 eV, has peaks of 1.0 at 8.3 eV, 1.6 at 9.3 eV and 2.6 at 12.0 eV.", "The remaining notes are on the crystal's structure and ground state.", "The crystal's relaxation moved far from the starting structure."]}, "run_times": {"this_property": ["HSE06 single point with band energies (40 atoms, 12 k-points, bands at 8 k-points): 21 s on 16 vCPUs (Intel Xeon).", "r²SCAN+rVV10 single point with independent-particle optics (40 atoms, 54 k-points, 159 bands, k·p interpolation between the k-points): 50 s on 16 vCPUs (Intel Xeon).", "r²SCAN+rVV10 single point with independent-particle optics (40 atoms, 54 k-points, 1 k-point for the optics, 72 empty bands): 35 s on 16 vCPUs (Intel Xeon).", "Together these used 28 vCPU-minutes."]}}